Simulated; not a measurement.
{"formula": "ZnGa6Sn", "space_group": "P-1", "property": "electric field gradients and quadrupole couplings", "method": {"name": "r²SCAN", "program": "dft", "known_error": "In our tests on 74 crystals, 83 quadrupole couplings of various elements lay typically 10% from the measured ones, and within 25% four times in five, though small ones can be far off."}, "notes": ["The gradients are for atoms at rest. Vzz is the tensor's principal value of largest size. A coupling is the size of eQVzz/h, for the isotope's tabulated quadrupole moment Q (Stone, IAEA, INDC(NDS)-0833, 2021). A site's number counts its element's sites in the structure's order.", "Spin–orbit coupling is left out, which can move the gradients at and beside Sn. In our tests it moved some heavy elements' by next to nothing, and Bi's in Bi₂Se₃ by over half.", "The remaining notes are on the crystal's structure and ground state.", "r²SCAN puts grey tin, the reference for Sn, about 0.1 eV per atom too far below white tin, the metal (against the real difference in Mehl et al., arXiv:2010.07168). So a metal's formation energy can be about 0.1 eV too high for each Sn atom, as our fit to measured intermetallics also finds, with a wide scatter. That changes its energy above the hull only where elemental Sn is a competing phase."], "caution": "Some of these results are doubtful; see the notes after them.", "values": {"sites": {"Zn": {"Vzz_1e21_V_per_m2": -5.42, "asymmetry": 0.16, "isotope": "67Zn", "quadrupole_coupling_size_MHz": 16.0, "highest_NQR_line_MHz": 4.77}, "Ga1": {"Vzz_1e21_V_per_m2": -6.83, "asymmetry": 0.13, "Vzz_axis": "at 41° to its shortest bond (to Zn)", "isotope": "69Ga", "quadrupole_coupling_size_MHz": 28.2, "highest_NQR_line_MHz": 14.2}, "Ga2": {"Vzz_1e21_V_per_m2": -6.14, "asymmetry": 0.23, "Vzz_axis": "at 42° to its shortest bond (to Ga)", "isotope": "69Ga", "quadrupole_coupling_size_MHz": 25.4, "highest_NQR_line_MHz": 12.8}, "Ga3": {"Vzz_1e21_V_per_m2": -5.6, "asymmetry": 0.23, "Vzz_axis": "at 32° to its shortest bond (to Zn)", "isotope": "69Ga", "quadrupole_coupling_size_MHz": 23.2, "highest_NQR_line_MHz": 11.7}, "Sn": {"Vzz_1e21_V_per_m2": -12.4, "asymmetry": 0.03}}}, "structure": {"cell": {"a": 4.289, "b": 5.571, "c": 7.32, "alpha": 62.26, "beta": 85.97, "gamma": 84.3}, "sites": [["Zn", "1a", 0, 0, 0], ["Ga", "2i", 0.2509, 0.6423, 0.8785], ["Ga", "2i", 0.2528, 0.0961, 0.3676], ["Ga", "2i", 0.4998, 0.2403, 0.7944], ["Sn", "1g", 0, 0.5, 0.5]], "relaxed_in": "r²SCAN", "starting_structure": "a calculated one from the Alexandria database"}, "ground_state": {"method": "r²SCAN", "program": "dft", "energy_above_hull_meV_per_atom": 115, "magnetic_order": "none"}, "notes_on_the_results": {"notes": ["By Löwdin's projections, Ga1's p orbital along the axis of Vzz holds 0.77 electrons, and the two across it 0.60 each on average; Ga2's p orbital along the axis of Vzz holds 0.71 electrons, and the two across it 0.59 each on average; Ga3's p orbital along the axis of Vzz holds 0.83 electrons, and the two across it 0.64 each on average. These counts move charge from anions to cations, so they compare only between sites with like neighbours, and to about 0.03 electron. In our tests an imbalance of under 0.2 electron followed the gradient poorly.", "At Zn and Sn, a coarser mesh of k-points may change the gradient by up to a quarter, or by 0.04 × 10²¹ V/m² where it is small."]}, "run_times": {"this_property": ["r²SCAN single point with electric field gradients, 2 runs (8 atoms): 31 s (1,280 k-points) and 60 s (2,600 k-points) on 16 vCPUs (AMD EPYC).", "r²SCAN single point (8 atoms, 576 k-points): 24 s on 16 vCPUs (AMD EPYC).", "Together these used 31 vCPU-minutes."]}}